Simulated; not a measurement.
{"subject": "Diffusion of one Fe adatom on Rh(110)", "series": ["Adatoms on Rh(110), in which the adatom changes", "Fe adatoms on metals' fcc (110) faces, in which the substrate's metal changes"], "substrate": "The cell has Rh₈₄ and one adatom, in 10.69 × 11.34 Å at 90°, and is 23.5 Å high. It was cut from the fcc crystal (a = 3.780 Å in PBEsol), with close-packed rows along x, and its lowest 36 atoms are held. The clean slab was relaxed in each semilocal method, also from one random shake, which found nothing lower by over 0.02 eV. No other reconstruction was tried, whatever the real face does.", "method": {"PBEsol": "Plane-wave PAW in the DFT code, with a cutoff of 420 eV (the middle of a smooth one), 3 × 3 k-points centred on Γ, Gaussian smearing of 0.15 eV extrapolated to zero, and a dipole correction. Spin is collinear, with a free moment. Each site and saddle is converged to 0.03 eV/Å on DFT's own forces, and each saddle's DFT curvature along its path is negative or nearly zero, unless a doubt says otherwise. Forces had an SCF tolerance of 1e-6 eV an atom, which is looser than the default. Each energy had the default, and the program's search for lower electronic states. In a magnetic slab that search keeps the order of the slab's moments.", "r²SCAN+rVV10": "Converged in the same way at its own lattice constant (+0.2%), with a cutoff of 510 eV. Its points began at PBEsol's, and it had no search of its own for other sites or paths.", "RPBE": "Converged in the same way at its own lattice constant (+1.9%), with a cutoff of 420 eV. Its points began at PBEsol's, and it had no search of its own for other sites or paths.", "search": "The learned potential PET-OMat-S v1.0.0, corrected to this case's 25 PBEsol points, proposed the structures. From 7 unlike places it found 1 site and traced 2 paths between sites, and 2 exchanges with one surface atom, of which DFT followed the lowest if it came within about 0.6 eV of the hops. Every energy here is DFT's, but which sites a saddle joins, and the stability of each point in other directions, rest on that corrected potential.", "left_out": "The energies have no zero-point or thermal part, and no spin–orbit coupling. The cell is neutral, and the surface has no defects but those named."}, "known_errors": ["Against 87 measured barriers on flat faces, mostly of metals, r²SCAN+rVV10's median error is 26% (0.08 eV), more often too high than too low, which misses our mark of 20%. Between cases that share an adatom or a substrate and differ by over 0.1 eV, it has the right order in 169 of 186 pairs, with a mean error of 47% of the mean difference. The measurements have errors too, and those of different laboratories sometimes differ severalfold. On the 67 that all three have, the median errors are 25% in r²SCAN+rVV10, 26% in PBEsol and 19% in RPBE.", "Against 26 measured adsorption energies of metal atoms, nearly all on metals, r²SCAN+rVV10's median error is 26% (0.53 eV; always guessing the measured median gives 15%), and it binds too strongly in 21. That misses our mark of 10%.", "A harder search from other starts, begun on another potential, was made for 24 random cases of this sort. It changed none of 31 barriers by over 0.03 eV, and 2 more had a value in only one of the searches. Rearranged structures are only met by chance, and it met one over 0.1 eV below the usual search's lowest in 1 of those cases. In one its lowest site was 1.6 eV (20%) higher.", "In 15 random cases on flat metals, two more layers with a finer k-mesh and more vacuum changed barriers by a mean of 0.01 eV (2% of their mean size) and at most 0.03 eV, and adsorption energies by a mean of 0.04 eV (1% or less of their mean size) and at most 0.14 eV. In 1 case the larger cell gave no barrier. In one more the two cells' lowest sites were unlike structures, 2.8 eV apart.", "In 11 random cases on flat metals, a wider cell changed barriers by a mean of 0.01 eV (3% of their mean size) and at most 0.07 eV, and adsorption energies by a mean of 0.04 eV (1% of their mean size) and at most 0.11 eV. In one more the two cells' lowest sites were unlike structures, 1.1 eV apart."], "meanings": "An adsorption energy is from the clean slab and the free atom, and is negative where the atom binds. A barrier for hopping is the highest saddle on the lowest route that was found from the adatom's lowest site to a copy of it, less that site's energy. A structure counts as rearranged, and not as a site, if an atom of the slab has left its place, or if the adatom lies over 2 Å below where it would touch the slab from above (by covalent radii). In an exchange the adatom takes a surface atom's place, and that atom becomes the adatom. Its barrier also counts from the lowest site.", "doubts": ["Some of these results are doubtful; see the notes after them."], "energies_eV": {"barrier for hopping, in the easiest direction": {"PBEsol": 0.452, "r²SCAN+rVV10": 0.45, "RPBE": 0.409}, "barrier for hopping, in any other direction": {"PBEsol": 1.51, "r²SCAN+rVV10": 1.556, "RPBE": 1.268}, "barrier for exchange with a surface atom": {"PBEsol": 0.81, "r²SCAN+rVV10": 0.663, "RPBE": 0.678}, "adsorption energy": {"PBEsol": -5.437, "r²SCAN+rVV10": -4.951, "RPBE": -4.199}}, "agreement_between_methods": ["The barrier for hopping spans 0.043 eV among these 3 methods, or 10% of their mean size.", "The adsorption energy spans 1.238 eV among these 3 methods, or 25% of their mean size.", "Of the easiest hop and exchange, the easiest hop is lower in PBEsol, r²SCAN+rVV10 and RPBE.", "They agree on the sign of each energy that more than one of them gives."], "rates_per_second": {"about": "At 25, 100, 250 and 400 °C, for crossing one copy of that saddle from the site that its barrier counts from, by transition-state theory with no tunnelling or recrossing. Every method takes PBEsol's prefactors, which treat the adatom alone, on a held slab, as a quantum harmonic oscillator. The prefactors haven't been checked against measurements, and an error of 0.1 eV in a barrier changes a rate 49-fold at 25 °C and 5.6-fold at 400 °C.", "hopping, in the easiest direction": {"prefactor": "2.5e12, 2.6e12, 2.6e12, 2.6e12 (from vibrations of 3.0, 4.8 and 6.8 THz at the site, and 5.6 and 6.8 THz across the saddle)", "PBEsol": "5.8e4, 2.0e6, 1.1e8, 1.1e9", "r²SCAN+rVV10": "6.3e4, 2.1e6, 1.2e8, 1.1e9", "RPBE": "3.1e5, 7.6e6, 2.9e8, 2.2e9", "fastest_over_slowest": "5.3, 3.8, 2.6, 2.1"}, "hopping, in any other direction": {"prefactor": "2.8e12, 2.8e12, 2.8e12, 2.8e12 (from vibrations of 3.0, 4.8 and 6.8 THz at the site, and 5.1 and 7.0 THz across the saddle)", "PBEsol": "8.3e-14, 1.1e-8, 7.8e-3, 1.4e1", "r²SCAN+rVV10": "1.4e-14, 2.7e-9, 2.8e-3, 6.2e0", "RPBE": "1.0e-9, 2.1e-5, 1.7e0, 8.8e2", "fastest_over_slowest": "7.4e4, 7.8e3, 5.9e2, 1.4e2"}, "exchange with a surface atom": {"prefactor": "2.5e12, 2.6e12, 2.6e12, 2.6e12 (assumed to be that for hopping in the easiest direction, so these rates may be tenfold off or more)", "PBEsol": "5.2e-2, 2.9e1, 4.0e4, 2.2e6", "r²SCAN+rVV10": "1.6e1, 2.8e3, 1.0e6, 2.8e7", "RPBE": "8.8e0, 1.8e3, 7.5e5, 2.1e7", "fastest_over_slowest": "3.1e2, 97, 26, 13"}}, "routes_in_PBEsol": {"barrier for hopping, in the easiest direction": "The route runs along the close-packed rows. On the corrected potential the route has 1 move, of 2.7 Å, and advances by (2.7, 0.0) Å.", "barrier for hopping, in any other direction": "The route runs across the close-packed rows. On the corrected potential the route has 1 move, of 3.8 Å, and advances by (0.0, -3.8) Å.", "barrier for exchange with a surface atom": "On the corrected potential the Rh atom that is pushed out ends 4.5 Å from where the adatom was, across the close-packed rows."}, "sites_and_saddles_in_PBEsol": {"lowest site": {"place": "a hollow of the trough", "nearest_neighbours_A": "1 Rh at 2.40, 4 Rh at 2.53", "height_over_the_clean_slab's_outermost_atom_A": 1.12, "most_displaced_atom_of_the_slab": "Rh, by 0.08 Å", "adatom's_Bader_charge_e": 0.46, "adatom's_Hirshfeld_moment_muB": 3.24, "cell's_moment_muB": 3.56, "change_in_the_work_function_eV": -0.11, "atoms_around_the_adatom_A": "Fe 0.00 0.00 0.00; Rh 0.00 0.00 -2.40; Rh 1.34 -1.86 -1.08; Rh 1.34 1.86 -1.08; Rh -1.34 1.86 -1.08; Rh -1.34 -1.86 -1.08; Rh 2.68 0.00 -2.32; Rh -2.68 0.00 -2.32"}, "saddle of the hop in the easiest direction": {"energy_over_the_lowest_site_eV": 0.452, "place": "a long bridge, in the trough", "nearest_neighbours_A": "2 Rh at 2.31, 2 Rh at 2.57", "height_over_the_clean_slab's_outermost_atom_A": 1.05, "most_displaced_atom_of_the_slab": "Rh, by 0.17 Å", "adatom's_Bader_charge_e": 0.49, "adatom's_Hirshfeld_moment_muB": 3.3, "cell's_moment_muB": 3.64, "change_in_the_work_function_eV": -0.13, "adatom's_rough_share_of_the_motion_along_the_path": 0.94, "atoms_around_the_adatom_A": "Fe 0.00 0.00 0.00; Rh 0.00 2.06 -1.03; Rh 0.00 -2.06 -1.03; Rh 1.34 0.00 -2.19; Rh -1.34 0.00 -2.19; Rh -2.68 1.91 -1.02; Rh 2.68 1.91 -1.02; Rh -2.68 -1.92 -1.02; Rh 2.68 -1.92 -1.02; Rh 0.00 1.90 -3.63; Rh 0.00 -1.90 -3.63"}, "saddle of the hop in another direction": {"energy_over_the_lowest_site_eV": 1.51, "place": "a short bridge, on a row", "nearest_neighbours_A": "2 Rh at 2.25", "height_over_the_clean_slab's_outermost_atom_A": 1.78, "most_displaced_atom_of_the_slab": "Rh, by 0.11 Å", "adatom's_Bader_charge_e": 0.41, "adatom's_Hirshfeld_moment_muB": 3.41, "cell's_moment_muB": 3.91, "change_in_the_work_function_eV": -0.36, "adatom's_rough_share_of_the_motion_along_the_path": 0.98, "atoms_around_the_adatom_A": "Fe 0.00 0.00 0.00; Rh 1.44 0.00 -1.73; Rh -1.44 0.00 -1.73; Rh 0.00 -1.86 -2.95; Rh 0.00 1.87 -2.95; Rh 1.33 -3.78 -1.77; Rh -1.33 -3.78 -1.77; Rh 1.33 3.78 -1.77; Rh -1.33 3.78 -1.77; Rh 4.03 0.00 -1.78; Rh -4.03 0.00 -1.78"}, "saddle of the exchange": {"energy_over_the_lowest_site_eV": 0.81, "nearest_neighbours_A": "1 Rh at 2.29, 1 Rh at 2.39, 1 Rh at 2.44, 1 Rh at 2.70", "height_over_the_clean_slab's_outermost_atom_A": 0.48, "most_displaced_atom_of_the_slab": "Rh, by 1.58 Å, with its neighbours 1 Fe at 2.29, 1 Rh at 2.48, 1 Rh at 2.63, 1 Rh at 2.64, 1 Rh at 2.78 Å", "adatom's_Bader_charge_e": 0.52, "adatom's_Hirshfeld_moment_muB": 3.14, "cell's_moment_muB": 3.64, "change_in_the_work_function_eV": -0.04, "adatom's_rough_share_of_the_motion_along_the_path": 0.48, "atoms_around_the_adatom_A": "Fe 0.00 0.00 0.00; Rh 0.34 -2.24 0.36; Rh -1.29 0.97 -1.76; Rh 1.44 0.95 -1.72; Rh -2.50 -0.90 -0.46; Rh 0.09 2.81 -0.48; Rh 2.67 -0.96 -0.45; Rh 0.09 -0.93 -3.04; Rh -1.22 -2.80 -1.68; Rh 1.45 -2.84 -1.78; Rh -2.59 2.84 -0.47; Rh 2.76 2.85 -0.48; Rh -2.58 -0.93 -3.05; Rh 0.09 2.86 -3.06"}, "end of the exchange": {"nearest_neighbours_A": "1 Rh at 2.51, 1 Rh at 2.53, 1 Rh at 2.54, 1 Rh at 2.58, 1 Rh at 2.59, 1 Rh at 2.61, 1 Rh at 2.67, 1 Rh at 2.70", "height_over_the_clean_slab's_outermost_atom_A": -0.02, "most_displaced_atom_of_the_slab": "Rh, by 2.53 Å, with its neighbours 1 Rh at 2.50, 1 Fe at 2.51, 1 Rh at 2.56, 1 Rh at 2.61, 1 Rh at 2.65 Å", "place": "in the place of the atom that it pushed out", "adatom's_Bader_charge_e": 0.55, "adatom's_Hirshfeld_moment_muB": 3.02, "cell's_moment_muB": 3.52, "change_in_the_work_function_eV": -0.09, "atoms_around_the_adatom_A": "Fe 0.00 0.00 0.00; Rh 1.29 -1.75 1.25; Rh -1.33 -1.81 -1.17; Rh 0.01 0.07 -2.54; Rh 1.34 -1.82 -1.25; Rh -1.31 1.92 -1.15; Rh 1.34 1.92 -1.15; Rh -2.67 0.06 0.03; Rh 2.70 0.02 0.06; Rh 0.01 -3.68 0.05; Rh -2.66 0.06 -2.54; Rh 2.69 0.07 -2.56; Rh 0.01 3.84 0.03"}}, "clean_surface": {"work_function_eV": {"PBEsol": 4.78, "r²SCAN+rVV10": 4.71, "RPBE": 4.5}, "top_layer's_d_band_centre_from_the_Fermi_level_eV": {"PBEsol": {"Rh": -1.75}}, "largest_Hirshfeld_moment_of_an_atom_muB": {"PBEsol": 0.0, "r²SCAN+rVV10": 0.97, "RPBE": 0.0}}, "free_atom": {"moment_muB": {"PBEsol": 4.0, "r²SCAN+rVV10": 4.0, "RPBE": 4.0}}, "notes_on_the_results": {"doubts": ["The clean slab is magnetic in r²SCAN+rVV10 (up to 0.97 μB on an atom), but not in PBEsol and RPBE. That magnetism may be an error of the functional, which its values then carry."]}, "run_times": ["r²SCAN+rVV10 relaxation of a bulk metal in the DFT code (1 atoms): 9 s on 8 vCPUs (AMD EPYC).", "r²SCAN+rVV10 relaxation of a clean slab (84 atoms): 2,043 s on 16 vCPUs (AMD EPYC).", "PBEsol relaxation of a bulk metal in the DFT code (1 atoms): 8 s on 8 vCPUs (AMD EPYC).", "PBEsol relaxation of a clean slab, 2 runs (84 atoms): 88 to 456 s each on 16 vCPUs (AMD EPYC).", "search for sites and paths on the learned potential PET-OMat-S v1.0.0 (85 atoms): 94 s on 8 vCPUs (AMD EPYC).", "PBEsol single points that steer the search in the DFT code, 6 runs (85 atoms): 12 to 18 s each on one H100.", "search for sites and paths on the learned potential PET-OMat-S v1.0.0, corrected to the DFT points so far, 3 runs (85 atoms): 126 to 310 s each on 8 vCPUs (AMD EPYC, Intel Xeon).", "PBEsol points that settle a minimum, and its search for lower states, in the DFT code, 2 runs (85 atoms): 37 to 41 s each on one H100.", "PBEsol points that settle a saddle, and its search for lower states, in the DFT code, 4 runs (85 atoms): 35 to 71 s each on one H100.", "PBEsol single point of a clean slab, with the search for lower states, in the DFT code (84 atoms): 378 s on 16 vCPUs (AMD EPYC).", "PBEsol states of a free atom in the DFT code (1 atoms): 20 s on 8 vCPUs (AMD EPYC).", "PBEsol single points for the adatom's vibrations in the DFT code, 3 runs (85 atoms): 31 to 37 s each on one H100.", "r²SCAN+rVV10 single point of a clean slab, with the search for lower states, in the DFT code (84 atoms): 1,381 s on 16 vCPUs (AMD EPYC 9755).", "r²SCAN+rVV10 states of a free atom in the DFT code (1 atoms): 74 s on 8 vCPUs (AMD EPYC).", "r²SCAN+rVV10 points that settle a minimum, and its search for lower states, in the DFT code (85 atoms): 82 s on one H100.", "r²SCAN+rVV10 points that settle a saddle, and its search for lower states, in the DFT code, 4 runs (85 atoms): 62 to 102 s each on one H100.", "RPBE relaxation of a bulk metal in the DFT code (1 atoms): 8 s on 8 vCPUs (AMD EPYC).", "RPBE relaxation of a clean slab, 2 runs (84 atoms): 84 to 387 s each on 16 vCPUs (AMD EPYC).", "RPBE single point of a clean slab, with the search for lower states, in the DFT code (84 atoms): 395 s on 16 vCPUs (AMD EPYC).", "RPBE states of a free atom in the DFT code (1 atoms): 76 s on 8 vCPUs (AMD EPYC).", "RPBE points that settle a minimum, and its search for lower states, in the DFT code (85 atoms): 65 s on one H100.", "RPBE points that settle a saddle, and its search for lower states, in the DFT code, 4 runs (85 atoms): 38 to 67 s each on one H100."]}